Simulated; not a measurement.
{"series": "Na through openings in monolayer 1T-PtS₂", "what_changes": "the opening", "about": "These values are gathered from the members' own records, and the series may have further members that aren't given here. A pair of members is compared in the methods that have both. The methods disagree on it if two put it in opposite orders, each by more than any stated margin, and it's otherwise too close to tell if one is within that margin. Signs are counted likewise. A percentage is null where the mean size is within the margin. Agreement between methods doesn't show that they're right.", "quantities": [{"quantity": "the barrier for one neutral atom to pass through, from where it lands on the upper face (0 where it falls into the opening; a low one can hide a deep trap, as it leaves out the energy to get away), in eV", "methods_and_checks": ["Plane-wave PAW DFT in our DFT code, on a neutral, free-standing sheet. r²SCAN+rVV10 (in TaS₂ and NbS₂, rev-vdW-DF2) relaxed the minima and paths, which the learned potential PET-MAD-S 1.6 proposed, and the other functionals are single points at its structures. The barriers are unchecked, as we found no measured one for a metal's passage through a known opening. Against related measurements, mostly on supported sheets or bulk crystals, r²SCAN+rVV10 missed two of our marks. Taking a top under the free atom's energy plus 0.3 eV as passable, it gave 4 of 5 reported outcomes (3 of them inferred with DFT's help), but not the only one that was blocked, Au at bilayer silica. For K on graphene it gave a binding 46% (0.46 eV) stronger, and a height just over 7% lower, than those on graphite, against marks of 25% and 7%. It met our marks on 6 bond lengths in graphene's holes (1.2% off on average; 4 are EXAFS fits of N-doped carbon powders) and on adatoms' sites and magnetism (5 of 6 right, but not Co's site). The search can miss a lower path or minimum. A second one, with other random starts and twice the effort, moved 5 of 58 random cases' barriers by over 0.1 eV: one down by 0.4 eV (53%), and four up by 8 to 14%. Another learned potential led DFT to a barrier over 0.1 eV lower in 2 of 27 (by 4 to 5%), and to such a deeper minimum in 1 of 28 (by 7% of its binding). Cells about twice as large moved 10 barriers by 0.05 eV on average (1.5% of their mean, but 45% of the smallest), and their binding energies by up to 7%, though the cases that depend most on the k-mesh weren't among them. In 4 cases VASP, on the same structures, differed by up to 0.02 eV in the barrier (at most 8%) and up to 0.13 eV in the binding energy (29% of that one)."], "members": [{"member": "no defect", "r²SCAN+rVV10": 4.88, "HSE06+rVV10": 4.92, "rev-vdW-DF2": 4.61, "RPBE": 4.59}, {"member": "one S vacancy in the upper face", "r²SCAN+rVV10": 3.39, "HSE06+rVV10": 3.42, "rev-vdW-DF2": 3.23, "RPBE": 3.21}, {"member": "two S vacancies, one in each face and as close as they can be", "r²SCAN+rVV10": 2.54, "HSE06+rVV10": 2.46, "rev-vdW-DF2": 2.5, "RPBE": 2.52}], "agreement": {"margin": 0.1, "all methods": {"on_each_member's_sign": {"agree": 3, "disagree": 0}, "on_each_pair's_order": {"agree": 3, "disagree": 0}}, "HSE06+rVV10 against r²SCAN+rVV10": {"on_each_member's_sign": {"agree": 3, "disagree": 0}, "on_each_pair's_order": {"agree": 3, "disagree": 0}, "mean_difference": -0.00333, "mean_absolute_difference_as_percent_of_the_mean_size": 1.4, "mean_absolute_difference_in_changes_between_members_as_percent_of_their_mean_size": 5.1}, "rev-vdW-DF2 against r²SCAN+rVV10": {"on_each_member's_sign": {"agree": 3, "disagree": 0}, "on_each_pair's_order": {"agree": 3, "disagree": 0}, "mean_difference": -0.157, "mean_absolute_difference_as_percent_of_the_mean_size": 4.3, "mean_absolute_difference_in_changes_between_members_as_percent_of_their_mean_size": 9.8}, "RPBE against r²SCAN+rVV10": {"on_each_member's_sign": {"agree": 3, "disagree": 0}, "on_each_pair's_order": {"agree": 3, "disagree": 0}, "mean_difference": -0.163, "mean_absolute_difference_as_percent_of_the_mean_size": 4.5, "mean_absolute_difference_in_changes_between_members_as_percent_of_their_mean_size": 11.5}}}, {"quantity": "the atom's binding energy in the deepest minimum that was found at the opening with the sheet's atoms in their places, from the free atom (positive where it binds), in eV", "methods_and_checks": ["Plane-wave PAW DFT in our DFT code, on a neutral, free-standing sheet. r²SCAN+rVV10 (in TaS₂ and NbS₂, rev-vdW-DF2) relaxed the minima and paths, which the learned potential PET-MAD-S 1.6 proposed, and the other functionals are single points at its structures. The barriers are unchecked, as we found no measured one for a metal's passage through a known opening. Against related measurements, mostly on supported sheets or bulk crystals, r²SCAN+rVV10 missed two of our marks. Taking a top under the free atom's energy plus 0.3 eV as passable, it gave 4 of 5 reported outcomes (3 of them inferred with DFT's help), but not the only one that was blocked, Au at bilayer silica. For K on graphene it gave a binding 46% (0.46 eV) stronger, and a height just over 7% lower, than those on graphite, against marks of 25% and 7%. It met our marks on 6 bond lengths in graphene's holes (1.2% off on average; 4 are EXAFS fits of N-doped carbon powders) and on adatoms' sites and magnetism (5 of 6 right, but not Co's site). The search can miss a lower path or minimum. A second one, with other random starts and twice the effort, moved 5 of 58 random cases' barriers by over 0.1 eV: one down by 0.4 eV (53%), and four up by 8 to 14%. Another learned potential led DFT to a barrier over 0.1 eV lower in 2 of 27 (by 4 to 5%), and to such a deeper minimum in 1 of 28 (by 7% of its binding). Cells about twice as large moved 10 barriers by 0.05 eV on average (1.5% of their mean, but 45% of the smallest), and their binding energies by up to 7%, though the cases that depend most on the k-mesh weren't among them. In 4 cases VASP, on the same structures, differed by up to 0.02 eV in the barrier (at most 8%) and up to 0.13 eV in the binding energy (29% of that one)."], "members": [{"member": "no defect", "r²SCAN+rVV10": 1.91, "HSE06+rVV10": 1.75, "rev-vdW-DF2": 1.69, "RPBE": 1.42}, {"member": "one S vacancy in the upper face", "r²SCAN+rVV10": 2.67, "HSE06+rVV10": 2.69, "rev-vdW-DF2": 2.32, "RPBE": 2.05}, {"member": "two S vacancies, one in each face and as close as they can be", "r²SCAN+rVV10": 2.92, "HSE06+rVV10": 2.99, "rev-vdW-DF2": 2.56, "RPBE": 2.29}], "agreement": {"margin": 0.1, "all methods": {"on_each_member's_sign": {"agree": 3, "disagree": 0}, "on_each_pair's_order": {"agree": 3, "disagree": 0}}, "HSE06+rVV10 against r²SCAN+rVV10": {"on_each_member's_sign": {"agree": 3, "disagree": 0}, "on_each_pair's_order": {"agree": 3, "disagree": 0}, "mean_difference": -0.0233, "mean_absolute_difference_as_percent_of_the_mean_size": 3.3, "mean_absolute_difference_in_changes_between_members_as_percent_of_their_mean_size": 22.8}, "rev-vdW-DF2 against r²SCAN+rVV10": {"on_each_member's_sign": {"agree": 3, "disagree": 0}, "on_each_pair's_order": {"agree": 3, "disagree": 0}, "mean_difference": -0.31, "mean_absolute_difference_as_percent_of_the_mean_size": 12.4, "mean_absolute_difference_in_changes_between_members_as_percent_of_their_mean_size": 13.9}, "RPBE against r²SCAN+rVV10": {"on_each_member's_sign": {"agree": 3, "disagree": 0}, "on_each_pair's_order": {"agree": 3, "disagree": 0}, "mean_difference": -0.58, "mean_absolute_difference_as_percent_of_the_mean_size": 23.2, "mean_absolute_difference_in_changes_between_members_as_percent_of_their_mean_size": 13.9}}}]}